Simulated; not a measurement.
{"title": "Dissociative adsorption, on bare GaAs(110): InMe₃ dissociates at its bond to Me", "sort": "dissociative adsorption", "process": "Steps of this sort occur in chemical vapour and atomic layer deposition. These molecules and this surface are one of many combinations that were calculated for comparison, and need not be a working process.", "equation": "InMe₃ → InMe₂* + Me*", "notation": "A star marks what is bound to the surface. Me is methyl.", "surface": "bare GaAs(110)", "molecules": ["InMe₃, trimethylindium (TMIn)"], "series": [{"series": "on several surfaces: InMe₃ dissociates at its bond to Me", "what_changes": "the surface", "here": "bare GaAs(110)"}, {"series": "on bare GaAs(110): MMe₃ dissociates at its bond to Me", "what_changes": "the central atom M", "here": "In"}], "method": {"slab": "The slab was cut from the bulk crystal, with 5 atomic layers and a bare, relaxed back. The lowest 2 are held. The cell has r²SCAN+rVV10's own lattice constants. For this record DFT relaxed all but the 24 held atoms of the slab's 60 (Ga₃₀As₃₀), in a periodic cell of 11.98 by 11.30 Å at 90° (1.35 nm²) that is 27.5 Å high.", "dft": "Plane-wave PAW DFT in our DFT code, with a cutoff of 510 eV (around which the plane waves fade out), a 2×2 mesh of k-points shifted from Γ by 0.5 and 0.5 of a step, Gaussian smearing of 0.01 eV and a dipole correction. Each gas is one molecule in a box, at the same cutoff. Structures were converged on r²SCAN+rVV10's own forces, to 0.03 eV/Å unless a doubt says otherwise, by our optimiser, in which a learned potential only chooses the next point. Each energy is then a single point with a search for lower electronic states, magnetic ones included. The values in HSE06-D3(BJ), rev-vdW-DF2, RPBE and ωB97M-V are such single points on r²SCAN+rVV10's structures, and not those methods' own minima or saddles. RPBE has no dispersion term, so can put a state that dispersion binds, as it does a large adsorbed molecule, far too high.", "search": "Paths were searched with the potential PET-MAD (PET-MAD-S 1.6, learned from r²SCAN without spin), with D3(BJ) added. From 4 choices of reacting atoms it relaxed 198 poses with the bonds half made, tried to climb from 10 of them to saddles, and drove the bonds from 20 other starts, and found 19 paths, repeats included. The choices were of these sorts: with the molecule's In brought to an As atom bonded to three Ga, and its C to a Ga atom bonded to three As, across the bond between those; with the molecule's In brought to an As atom bonded to four Ga, and its C to a Ga atom bonded to three As, across the bond between those. A second learned potential made 71 further searches for saddles and relaxed 200 poses of the adsorbed gas. One of the lowest paths was then tried in DFT. A lower path, or another reaction altogether, may exist. Any barrier between the gas and the path's start wasn't searched for in DFT.", "zero_point_terms": "They are harmonic, from the vibrations of 19 atoms at and around the reacting bonds, with all the others held. Each is for r²SCAN+rVV10's own states, and needn't suit a method whose value is between others."}, "known_errors": ["This sort of step missed our check against measurements. Against 2 measured activation energies of water's and methanol's sticking on Si(001), with zero-point terms added, r²SCAN+rVV10 was off by 0.45 eV on average (123% of their mean size), and too low in each. On the same structures the error was 0.27 eV (74%) in HSE06-D3(BJ), 0.33 eV (92%) in rev-vdW-DF2, 0.15 eV (40%) in RPBE. An apparent activation energy of sticking is only a rough measure of the saddle's energy from the gas. No precursor was checked.", "In 97 random steps of this kind, searched with one potential, a second search with twice the tries found a path more than 0.1 eV lower, or one with no barrier, in 16, where barriers averaged 0.9 eV. Three slower ones hadn't ended, and neither search can find a mechanism that wasn't among its routes.", "On our structures, mostly of non-metals, VASP's single points repeated 133 of r²SCAN+rVV10's barriers to 0.008 eV on average (1% of their mean size), and 159 reaction energies to 0.012 eV (1%). A finer k-mesh moved such values by under 0.01 eV on average (under 1%), and by 0.17 eV at most.", "Energies are electronic ones, extrapolated to no smearing, with no zero-point, thermal or entropy terms and no spin–orbit coupling. They hold for this slab and coverage, and the slab's size wasn't varied for this case."], "doubts": ["Some of these results are doubtful; see the notes after them."], "reacting_bonds": {"site_and_mechanism": "with the molecule's In brought to an As atom bonded to three Ga, and its C to a Ga atom bonded to three As, across the bond between those", "bonds_to_form": ["In61–As60", "C66–Ga50"], "bonds_to_break": ["In61–C66"], "bonds_free_to_break_or_stay": ["As60–Ga50"]}, "outcome": "No barrier was found along this path. DFT followed it downhill to the reacted state. It starts 0.35 eV below the reactants apart, with the gas's nearest atom 3.2 Å from one of the surface's. The gas can also stay whole, as the adsorbed complex, and the barrier from that is unknown.", "values": [{"quantity": "barrier from the path's start to its end", "definition": "No saddle was found, in r²SCAN+rVV10. The other methods didn't test that.", "eV": {"r²SCAN+rVV10": 0.0}}, {"quantity": "adsorption energy", "definition": "The energy of the adsorbed complex less that of the reactants apart. It's negative where the gas binds, before it reacts. Only places near the reacting sites were searched.", "eV": {"r²SCAN+rVV10": -1.16, "HSE06-D3(BJ)": -1.32, "rev-vdW-DF2": -0.87, "RPBE": 0.17, "ωB97M-V": -1.1}, "agreement": "The slab's 4 methods with dispersion agree on the sign, and span 0.45 eV, or 39% of r²SCAN+rVV10's value. RPBE, without dispersion, has the opposite sign to r²SCAN+rVV10.", "zero_point_term_to_add_eV": {"r²SCAN+rVV10": 0.04}}, {"quantity": "reaction energy", "definition": "The energy of the path's end less that of the reactants apart. It's negative where the step releases energy. The product is the minimum in which this path ends, and may not be the lowest.", "eV": {"r²SCAN+rVV10": -1.81, "HSE06-D3(BJ)": -2.03, "rev-vdW-DF2": -1.49, "RPBE": -0.37, "ωB97M-V": -1.85}, "agreement": "The slab's 4 methods with dispersion agree on the sign, and span 0.54 eV, or 30% of r²SCAN+rVV10's value. RPBE, without dispersion, has the same sign as r²SCAN+rVV10.", "zero_point_term_to_add_eV": {"r²SCAN+rVV10": 0.07}}], "notes": ["A separate search over sites and conformers found no product of this equation alone that lies more than 0.05 eV below this path's."], "states": {"about": "All of these are r²SCAN+rVV10's, unless a key names another method. An atom's number is its place in the cell, and a bonded neighbour is any atom within about 1.3 times the sum of the covalent radii, which at a saddle can be a mere contact. Energies count from the surface before the step, with any arriving gas far away. A slab's gap and edges are those of the whole thin slab at its k-points, surface states and underside included, so they aren't the material's own. Those points omit Γ, so they can overstate even the slab's gap, and serve only to compare states. Where a molecule has no bound empty level, its LUMO is a state of its box. The dipole is the whole cell's, and is positive where its positive end is on top.", "in_order": [{"state": "the surface before the step", "is": "a minimum", "lengths_Å": {"As60–Ga50": 2.42}, "bonded_neighbours_Å": {"Ga50": "As44 2.41, As60 2.42, As56 2.42", "As60": "Ga50 2.42, Ga54 2.42, Ga37 2.47"}, "bader_charges_e": {"Ga50": 0.68, "As60": -0.63}, "gap_eV": {"r²SCAN+rVV10": 1.69, "HSE06-D3(BJ)": 2.03}, "band_edges_from_the_vacuum_eV": {"r²SCAN+rVV10": {"highest_filled": -5.54, "lowest_empty": -3.85}, "HSE06-D3(BJ)": {"highest_filled": -5.7, "lowest_empty": -3.67}}, "dipole_e_Å": 0.0}, {"state": "the arriving gas", "is": "a molecule of InC₃H₉", "lengths_Å": {"In61–C66": 2.17}, "bonded_neighbours_Å": {"In61": "C62 2.17, C66 2.17, C70 2.17", "C66": "H67 1.09, H68 1.09, H69 1.09, In61 2.17"}, "bader_charges_e": {"In61": 1.23, "C66": -0.38}, "homo_lumo_gap_eV": {"r²SCAN+rVV10": 4.75, "HSE06-D3(BJ)": 5.39}}, {"state": "the adsorbed complex", "is": "a minimum off the path, the lowest that was found with the gas whole and none of the step's bonds parted, which may lie at another site", "energy_eV": -1.16, "lengths_Å": {"In61–C66": 2.23, "In61–As55": 2.84, "H68–Ga50": 2.12}, "bonded_neighbours_Å": {"Ga50": "As60 2.43, As56 2.43, As44 2.45", "As55": "Ga51 2.43, Ga49 2.43, Ga40 2.50, In61 2.84", "In61": "C62 2.16, C70 2.23, C66 2.23, As55 2.84", "C66": "H67 1.09, H69 1.09, H68 1.10, In61 2.23", "H68": "C66 1.10"}, "bader_charges_e": {"Ga50": 0.75, "As55": -0.79, "In61": 1.22, "C66": -0.41, "H68": -0.06, "sum over the atoms from the gas": -0.03}, "gap_eV": {"r²SCAN+rVV10": 1.71, "HSE06-D3(BJ)": 2.06}, "dipole_e_Å": 0.18, "other_bonds_since_the_reactants": "As55–In61 formed"}, {"state": "the path's start", "is": "no minimum, but the point from which DFT's free relaxation began, as the potential's search placed it", "energy_eV": -0.35, "lengths_Å": {"In61–As60": 4.26, "C66–Ga50": 3.66, "In61–C66": 2.18, "As60–Ga50": 2.42}}, {"state": "the path's end", "is": "a minimum", "energy_eV": -1.81, "lengths_Å": {"In61–As60": 2.64, "C66–Ga50": 1.97, "In61–C66": 5.05, "As60–Ga50": 2.55}, "bonded_neighbours_Å": {"Ga50": "C66 1.97, As56 2.45, As44 2.48, As60 2.55", "As60": "Ga54 2.42, Ga37 2.46, Ga50 2.55, In61 2.64", "In61": "C70 2.16, C62 2.16, As60 2.64", "C66": "H68 1.09, H67 1.09, H69 1.09, Ga50 1.97"}, "bader_charges_e": {"Ga50": 0.94, "As60": -0.82, "In61": 1.11, "C66": -0.39, "sum over the atoms from the gas": -0.01}, "gap_eV": {"r²SCAN+rVV10": 1.7, "HSE06-D3(BJ)": 2.05}, "dipole_e_Å": 0.34}]}, "structures": {"about": "Positions in Å of the reacting groups and the atoms that hold them, with the vacuum along +z. The slab is periodic in its plane, so two bonded atoms may be printed a cell apart. The minima and saddles are r²SCAN+rVV10's.", "the path's start": "Ga37 2.00 8.42 12.33; As44 4.00 4.20 12.23; Ga50 4.00 6.01 13.84; Ga54 -0.01 6.02 13.80; As56 5.99 7.23 14.48; As60 1.99 7.20 14.49; In61 3.24 5.46 18.17; C62 4.11 7.21 19.10; H63 4.37 6.95 20.13; H64 3.40 8.03 19.14; H65 5.01 7.54 18.59; C66 4.44 4.13 16.94; H67 5.37 4.59 16.58; H68 3.88 3.72 16.10; H69 4.72 3.28 17.58; C70 1.23 4.78 18.68; H71 1.32 4.06 19.50; H72 0.58 5.59 19.01; H73 0.76 4.26 17.84", "the path's end": "Ga37 2.01 8.45 12.19; As44 4.00 4.27 12.30; Ga50 4.14 5.66 14.35; Ga54 -0.11 6.05 13.80; As56 6.00 7.26 14.47; As60 2.04 7.09 14.23; In61 1.90 9.24 15.77; C62 3.84 9.86 16.49; H63 4.11 9.20 17.31; H64 3.81 10.89 16.85; H65 4.62 9.74 15.73; C66 3.94 4.63 16.02; H67 4.79 3.95 16.14; H68 3.02 4.04 16.01; H69 3.91 5.32 16.86; C70 -0.04 9.88 16.47; H71 0.01 10.88 16.90; H72 -0.81 9.84 15.69; H73 -0.35 9.17 17.24"}, "notes_on_the_results": {"doubts": ["Off the path, the search met a minimum at -1.52 eV in r²SCAN+rVV10, in which bonds have already changed (In61–C66 parted). So there may be an easier way, and no value counts from it."]}, "run_times": ["search for the step's paths with the learned potential PET-MAD and D3(BJ) (73 atoms): 1,590 s on 16 vCPUs (AMD EPYC).", "first guesses at the step's saddles with the learned potential PET-MAD and D3(BJ) (73 atoms): 185 s on 16 vCPUs (Intel Xeon).", "searches for saddles and their ends with a learned potential, and not DFT, 2 runs (73 atoms): 2 to 78 s each on one shared H100.", "relaxations with a learned potential, and not DFT, 2 runs (73 atoms): 28 to 54 s each on one shared H100.", "checks of the proposed structures with the learned potential PET-MAD and D3(BJ), 2 runs (73 atoms): 17 to 74 s each on 8 vCPUs (AMD EPYC).", "r²SCAN+rVV10 relaxation in our DFT code, with the learned potential PET-MAD choosing the steps, 8 runs (60 to 73 atoms): 103 to 625 s each on 16 vCPUs (AMD EPYC, Intel Xeon).", "r²SCAN+rVV10 single point in our DFT code, with a search for lower electronic states, 10 runs (60 to 73 atoms): 126 to 259 s each on 16 vCPUs (AMD EPYC, AMD EPYC 9755, Intel Xeon).", "r²SCAN+rVV10 relaxation of a molecule in our DFT code, with the learned potential PET-MAD choosing the steps (13 atoms): 16 s on 8 vCPUs (AMD EPYC).", "r²SCAN+rVV10 single point of a molecule in our DFT code, with a search for lower electronic states (13 atoms): 22 s on 8 vCPUs (AMD EPYC).", "r²SCAN+rVV10 search for saddles and their ends in our DFT code, with the learned potential PET-MAD choosing the steps (73 atoms): 498 s on 16 vCPUs (AMD EPYC).", "search for the lowest product with the learned potential PET-MAD and D3(BJ) (73 atoms): 351 s on 16 vCPUs (AMD EPYC).", "rev-vdW-DF2 single point of a molecule in our DFT code, with a search for lower electronic states (13 atoms): 30 s on 8 vCPUs (AMD EPYC).", "RPBE single point of a molecule in our DFT code, with a search for lower electronic states (13 atoms): 18 s on 8 vCPUs (AMD EPYC).", "HSE06-D3(BJ) single point of a molecule in our DFT code, with a search for lower electronic states (13 atoms): 39 s on 8 vCPUs (AMD EPYC).", "ωB97M-V single point of a molecule in our DFT code, with a search for lower electronic states (13 atoms): 93 s on 8 vCPUs (AMD EPYC).", "rev-vdW-DF2 single point in our DFT code, with a search for lower electronic states (60 atoms): 87 s on 16 vCPUs (AMD EPYC).", "RPBE single point in our DFT code, with a search for lower electronic states (60 atoms): 103 s on 16 vCPUs (AMD EPYC).", "HSE06-D3(BJ) single point in our DFT code, with a search for lower electronic states (60 atoms): 18 s on one H200.", "ωB97M-V single point in our DFT code, with a search for lower electronic states (60 atoms): 56 s on one H200.", "rev-vdW-DF2 single points on 2 structures in our DFT code, with a search for lower electronic states (73 atoms): 1,007 s on 16 vCPUs (Intel Xeon).", "RPBE single points on 2 structures in our DFT code, with a search for lower electronic states (73 atoms): 238 s on 16 vCPUs (Intel Xeon).", "HSE06-D3(BJ) single points on 2 structures in our DFT code, with a search for lower electronic states (73 atoms): 2,152 s on 16 vCPUs (Intel Xeon).", "ωB97M-V single points on 2 structures in our DFT code, with a search for lower electronic states (73 atoms): 16,339 s on 16 vCPUs (Intel Xeon).", "r²SCAN+rVV10 force constants by finite differences in our DFT code, 3 runs (60 to 73 atoms): 773 to 2,705 s each on 16 vCPUs (AMD EPYC).", "r²SCAN+rVV10 force constants by finite differences in our DFT code (13 atoms): 418 s on 8 vCPUs (AMD EPYC)."]}